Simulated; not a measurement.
{"formula": "C5H3NOS", "space_group": "P2_1/c", "property": "spin–orbit splittings at the band edges", "method": {"name": "r²SCAN with spin–orbit coupling", "program": "dft", "known_error": "In our tests on 11 semiconductors with no atom heavier than tellurium, r²SCAN's split-off energies were typically 5% under the measured ones (in Carrier and Wei, arXiv:cond-mat/0403409), while its gaps are usually too narrow, and its spin splittings have had only one test against measurement (Sakano et al., arXiv:1205.3005)."}, "notes": ["The bands, and so the gap, were made self-consistent with spin–orbit coupling, with no atom moved.", "The crystal has an inversion, which with time reversal keeps every level twofold, so no band's spins are split.", "Coordinates of k are in the reciprocal axes of the conventional cell.", "The remaining notes are on the crystal's structure and ground state.", "In a crystal of molecules, the gap in r²SCAN+rVV10 was typically 35 to 45% narrower than by G₀W₀ in our tests."], "values": {"r²SCAN_gap_without_the_coupling_eV": 2.8, "r²SCAN_gap_with_the_coupling_eV": 2.8, "valence_top_at": "Γ", "conduction_bottom_at": "zone-boundary point k = (0.5, 0.5, −0.5)", "valence_spin_splitting_meV": 0, "valence_spin_splitting_coefficient_α_eV_Å": 0, "conduction_spin_splitting_meV": 0, "conduction_spin_splitting_coefficient_α_eV_Å": 0}, "structure": {"cell": {"a": 7.378, "b": 8.233, "c": 10.589, "beta": 124.04}, "sites": [["C", "4e", 0.2188, 0.1655, 0.4302], ["C", "4e", 0.2489, 0.6163, 0.0153], ["C", "4e", 0.2574, 0.1546, 0.5735], ["C", "4e", 0.2581, 0.7144, 0.5263], ["C", "4e", 0.2757, 0.5071, 0.1233], ["H", "4e", 0.2025, 0.2266, 0.8669], ["H", "4e", 0.2671, 0.1169, 0.1109], ["H", "4e", 0.3078, 0.5413, 0.2326], ["O", "4e", 0.2772, 0.2201, 0.1617], ["N", "4e", 0.2648, 0.5739, 0.534], ["S", "4e", 0.2032, 0.5207, 0.855]], "relaxed_in": "r²SCAN+rVV10", "starting_structure": "a measured one from the Crystallography Open Database"}, "ground_state": {"method": "r²SCAN+rVV10", "program": "dft", "energy_above_hull_meV_per_atom": 338, "magnetic_order": "none"}, "notes_on_the_results": {"notes": ["Without the coupling, neither edge is a threefold level that lies clear of the other bands, so no split-off energy is given."]}, "run_times": {"this_property": ["r²SCAN single point, 2 runs (44 atoms): 5 s (3×3×3 k-mesh) and 11 s (72 k-points) on 16 vCPUs (AMD EPYC).", "r²SCAN single point with band energies, 2 runs (44 atoms, 3×3×3 k-mesh): 9 s (bands at 26 k-points) and 18 s (bands at 65 k-points) on 16 vCPUs (AMD EPYC).", "r²SCAN+SOC single point with band energies (44 atoms, 3×3×3 k-mesh, with a search for the band edges over many further k-points): 27 s on 16 vCPUs (AMD EPYC).", "Together these used 19 vCPU-minutes."]}}